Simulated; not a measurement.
{"formula": "InGaTe2", "space_group": "I4/mcm", "property": "vacancy", "of": {"defect": "Ga vacancy", "charge": 0}, "method": {"name": "r²SCAN+rVV10 supercell, relaxed in a fixed cell", "program": "dft", "known_error": "In 25 pure metals the vacancy's energy was 0.3 eV from the measured one on average and up to 1.1 eV off; no alloy or metallic compound was checked, and of magnetic compounds only two oxides, whose O vacancies were 0.3 and 0.9 eV too high."}, "notes": ["The values leave out spin–orbit coupling."], "caution": "The crystal's structure or ground state is in some doubt; see the notes after the results.", "structure": {"cell": {"a": 8.41, "c": 6.743}, "sites": [["In", "4a", 0, 0, 0.25], ["Ga", "4b", 0, 0.5, 0.25], ["Te", "8h", 0.1717, 0.6717, 0]], "relaxed_in": "r²SCAN+rVV10", "starting_structure": "a calculated one from the Materials Project"}, "values": {"formation_energy_with_its_atom_put_in_its_element_eV": null, "element_as": null, "change_of_net_moment_muB": null}, "ground_state": {"method": "r²SCAN+rVV10", "program": "dft", "energy_above_hull_meV_per_atom": 79, "magnetic_order": "none"}, "notes_on_the_results": {"notes": ["Its energy isn't settled. The crystal itself has a lower form, into which the defect lets it relax. With the atom put back, the supercell of 48 atoms relaxes to 8 meV per atom under the crystal, or 0.40 eV in all. There In has moved furthest, by 0.69 Å, and to within 0.1 Å the space group is I4cm. In a metal, so small a gain may come from the sampling of k-points. It seems to shift the Fermi level of so small a supercell, which can make its energy far too high. In a supercell of 48 atoms that repeats every 11.7 Å, the calculation gave 2.04 eV for the vacancy, against α-Ga (space group Cmce). The vacancy is set against the supercell relaxed without it, which lies 0.40 eV under the undistorted crystal. A lone vacancy's energy in this crystal may be very different, so nothing here counts as a value. A learned potential (PET-OMat) gave DFT its first guess.", "The remaining notes are on the crystal's structure and ground state.", "The ground state's bands, in r²SCAN+rVV10, touch or overlap only slightly, and that functional can close a real gap."]}, "run_times": {"this_property": ["The learned potential PET-OMat, relaxations of a supercell with a vacancy (47 atoms, 1 defect position): 43 s on 16 vCPUs (AMD EPYC).", "r²SCAN+rVV10 relaxation in a fixed cell, 3 runs (16 k-points): from 98 s (47 atoms, 7 steps) to 2.4 min (47 atoms, 8 steps) on 16 vCPUs (Intel Xeon), summing to 5.7 min.", "r²SCAN+rVV10 single point, 4 runs: from 22 s (8 atoms, 750 k-points) to 3.1 min (48 atoms, 5×5×5 k-mesh) on 16 vCPUs (Intel Xeon), summing to 6.4 min.", "r²SCAN+rVV10 single point (8 atoms, 96 k-points): 10 s on 4 vCPUs (Intel Xeon).", "Together these used 3.4 vCPU-hours.", "Its runs, timed or not, include those on the perfect crystal, but not any shared ones behind its element's energy."]}}